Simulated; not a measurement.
{"material": "A free film of monoclinic (P2₁/c) HfO2 with (111) faces, 5 layers of cations thick, with its lattice free, bare", "series": ["A free film of monoclinic (P2₁/c) HfO2 with (111) faces, 5 layers of cations thick, bare. What changes is the strain.", "A free film of HfO2 with faces that come from the fluorite cube's {111}, 5 layers of cations thick, with its lattice free, bare. What changes is the phase and its face.", "A free film of a compound in the phase monoclinic (P2₁/c) with (111) faces, 5 layers of cations thick, with its lattice free, bare. What changes is the compound.", "A free film of monoclinic (P2₁/c) HfO2 with (111) faces, with its lattice free, bare. What changes is the thickness."], "method": "Plane-wave PAW DFT in VASP 6.6.1, with static nuclei and a 600 eV cutoff, on a neutral periodic film of Hf20O40 with 14 Å of vacuum and a dipole correction. It was cut from the crystal's r²SCAN+rVV10 structure (indexed on a cell of 5.087, 5.183 and 5.249 Å at 90.0°, 99.3° and 90.0°), with a face of 7.262 × 7.377 Å at 114.9°. Energies are on a 1×2 k-mesh that is shifted off Γ. Levels are on a 2×2 one with Γ, which can miss a band's edge, and so are HSE06's energies, as differences from r²SCAN+rVV10's. One-shot HSE06 is HSE06's energy and levels on r²SCAN+rVV10's orbitals, without self-consistency. There is no vibrational energy, substrate or electrode. It began as the film that was found at that lattice with the help of the learned potential PET-MAD, whose search is in its own record, and r²SCAN+rVV10 then relaxed its atoms and its face's cell, with steps from PET-MAD. Areas are those before that, and its bonds are compared with the crystal's with that strain undone. Every atom was free, with no symmetry. The other functionals' values are single points on that structure and on its crystal's. By our own marks, a film keeps its phase if at most a twentieth of its middle layers' bonds break, as few are new, and as vectors they lie within 0.42 Å of the crystal's on average. A bond that moves by over 1.2 Å counts as broken.", "known_errors": ["r²SCAN+rVV10's bare surface energies, as means over Wulff shapes, against 17 measured on oxides, nearly all by calorimetry on powders: 28% off on average (our mark is 25%), and 7 are too large in size; the changes between them are 79% off (mark 50%), and 37 of 49 go the right way. This missed our marks. The measurements disagree too: monoclinic ZrO2 has 3.45 J/m² by its heat of solution (Radha et al., 2009), and 1.93 by that of adsorbing water (Drazin and Castro, 2015).", "r²SCAN+rVV10's shifts of the outer atoms, against 18 from diffraction on TiO2, Al2O3, MgO and ZnO: 64% off on average (our mark is 40%), and 12 are too large in size; 16 of 18 have the right sign. This missed our marks.", "The crystals' ionisation energies in HSE06, one-shot or self-consistent, against 9 from photoemission on oxides and GaN: 7% off on average (our mark is 10%), and 3 are too large in size; the changes between them are 71% off (mark 50%), and 24 of 27 go the right way. This missed our marks.", "A search with twice the effort, from another seed, found a lower form, by over 0.02 J/m², in 0 of 40 bare films that keep their phase. The largest gain was 0.00 J/m², or 0% of their mean surface energy.", "The records give the forms so found, but a film with no such start may have missed as much.", "In PBEsol, Quantum ESPRESSO's energies for each area differ from VASP's by 1.1% on average, in 82 of our bare films.", "On average over the 348 of our bare HfO2 films that had both, one-shot HSE06 differs from self-consistent HSE06 by 0.3% in the energy for each area, +0.05 eV (+0.6%) in the ionisation energy and +0.13 eV (+2.5%) in the gap.", "Another code, our DFT code, with its own PAW files, puts the polar, antipolar and tetragonal crystals' r²SCAN+rVV10 energies over the monoclinic's within 2.1 meV per cation of VASP's, and within 3.5%."], "thickness_at_the_crystal's_density_nm": 1.41, "r²SCAN+rVV10_phase": "Of the 56 bonds that its middle has as cut, it has broken 0, and it has made 0 new. As vectors they lie 0.08 Å from the crystal's. The coordination there is 6.7. So it keeps its phase.", "energies": {"about": "The film's energy over that of its crystal, for the area of its two faces, so it's their mean.", "surface_energy_J_per_m2": {"r²SCAN+rVV10": 1.667, "r²SCAN": 1.437, "PBEsol": 1.345, "LDA": 1.542, "one-shot HSE06": 1.29, "spread_as_percent_of_the_main_value": 23}, "the_compound's_usual_phase": "monoclinic (P2₁/c)", "the_film's_energy_over_that_phase's_crystal_meV_per_cation": {"r²SCAN+rVV10": 505.5, "r²SCAN": 435.7, "PBEsol": 408.0, "LDA": 467.7, "one-shot HSE06": 391.4}}, "r²SCAN+rVV10_stress": {"principal_strains_percent": [0.17, -2.36], "energy_gained_by_freeing_the_lattice_meV_per_cation": 19.2}, "levels_eV": {"the_top's_vacuum_over_the_bottom's": {"r²SCAN+rVV10": 0.0, "r²SCAN": 0.0, "PBEsol": 0.0, "LDA": 0.0}, "about_the_edges": "Against the vacuum beside each face. The film's own edges are its last filled and first empty levels, wherever in the film they lie. The crystal's edges are those of the bulk, placed by the mean potential at the middle layers' cations, so they leave out surface states and confinement.", "the_film's_own_edges": {"r²SCAN+rVV10": {"top": {"ionisation_energy": 7.25, "electron_affinity": 2.67}, "bottom": {"ionisation_energy": 7.25, "electron_affinity": 2.67}, "gap": 4.59}, "one-shot HSE06": {"top": {"ionisation_energy": 8.0, "electron_affinity": 2.2}, "bottom": {"ionisation_energy": 8.0, "electron_affinity": 2.2}, "gap": 5.8}}, "the_crystal's_edges": {"r²SCAN+rVV10": {"top": {"ionisation_energy": 7.34, "electron_affinity": 2.79}, "bottom": {"ionisation_energy": 7.34, "electron_affinity": 2.79}, "gap": 4.56}, "one-shot HSE06": {"top": {"ionisation_energy": 8.08, "electron_affinity": 2.33}, "bottom": {"ionisation_energy": 8.08, "electron_affinity": 2.33}, "gap": 5.75}}}, "r²SCAN+rVV10_structure": {"about": "Coordinations are Hoppe's effective ones, with their weighted bond lengths. An anion's charge is Bader's, with its hydrogens'. A face's anions are those down to 1.2 Å under its outer layer of cations.", "space_group_within_0.05_A": "P-1", "its_cut_leaves_two_like_faces": true, "the_crystal": {"coordination": 6.8, "bond_A": 2.125, "bader_charge_e": 2.65, "anions": ["4 O on 3 cations at 2.08 Å, -1.30 e", "4 O on 4 cations at 2.19 Å, -1.35 e"]}, "layers_of_cations_from_the_top": {"coordination": [5.6, 6.7, 6.7, 6.7, 5.6], "bond_A": [2.093, 2.112, 2.112, 2.112, 2.093], "bader_charge_e": [2.62, 2.65, 2.65, 2.65, 2.62]}, "spacings_between_them_A": [2.831, 2.85, 2.85, 2.831], "their_changes_from_the_crystal's_percent": [0.7, 1.4, 1.4, 0.7], "each_face's_anions_and_any_foreign_ones_inside": {"top": ["2 O on 2 cations at 1.99 Å, -1.26 e", "4 O on 3 cations at 2.13 Å, -1.33 e", "2 O on 4 cations at 2.19 Å, -1.34 e"], "bottom": ["2 O on 2 cations at 1.98 Å, -1.26 e", "4 O on 3 cations at 2.13 Å, -1.33 e", "2 O on 4 cations at 2.19 Å, -1.34 e"]}, "cell_A": [[7.13, 0.075, 0.0], [-2.979, 6.634, 0.0], [0.0, 0.0, 27.6]], "fractional_positions": {"O": "0.3321 0.2450 0.7462; 0.9710 0.3484 0.7369; 0.5246 0.9607 0.7343; 0.9503 0.8463 0.7274; 0.1789 0.6730 0.6877; 0.5764 0.5447 0.6858; 0.1146 0.1642 0.6688; 0.7480 0.2638 0.6644; 0.7091 0.9100 0.6444; 0.3455 0.0064 0.6372; 0.8921 0.6379 0.6291; 0.2971 0.4960 0.6220; 0.5346 0.3346 0.5841; 0.9370 0.1873 0.5769; 0.4827 0.8250 0.5698; 0.1281 0.9234 0.5612; 0.0625 0.5637 0.5426; 0.7103 0.6672 0.5348; 0.2566 0.3072 0.5244; 0.6575 0.1592 0.5185; 0.9003 0.9942 0.4815; 0.3013 0.8463 0.4757; 0.8475 0.4862 0.4652; 0.4954 0.5897 0.4574; 0.4298 0.2300 0.4388; 0.0752 0.3284 0.4302; 0.6209 0.9660 0.4231; 0.0233 0.8188 0.4159; 0.2608 0.6574 0.3780; 0.6657 0.5155 0.3709; 0.2123 0.1469 0.3628; 0.8488 0.2434 0.3556; 0.8099 0.8896 0.3356; 0.4434 0.9892 0.3312; 0.9815 0.6088 0.3142; 0.3790 0.4803 0.3123; 0.6077 0.3072 0.2726; 0.0333 0.1926 0.2657; 0.5869 0.8050 0.2631; 0.2259 0.9084 0.2538", "Hf": "0.2680 0.9900 0.7112; 0.8041 0.0526 0.7092; 0.2673 0.4286 0.7029; 0.8592 0.5407 0.7000; 0.6158 0.6423 0.6102; 0.1836 0.7154 0.6059; 0.6511 0.1182 0.6007; 0.2118 0.1877 0.5962; 0.9800 0.3034 0.5047; 0.5456 0.3793 0.5025; 0.0122 0.7741 0.4975; 0.5778 0.8500 0.4953; 0.3461 0.9657 0.4038; 0.9068 0.0353 0.3993; 0.3743 0.4380 0.3941; 0.9421 0.5111 0.3898; 0.6987 0.6127 0.3000; 0.2906 0.7248 0.2971; 0.7538 0.1008 0.2908; 0.2899 0.1634 0.2888"}}, "run_times": ["a crystal's r²SCAN+rVV10 relaxation in VASP, with steps from PET-MAD (12 atoms): 473 s on 16 vCPUs (AMD EPYC).", "a search of the faces with the learned potential PET-MAD, 2 runs (60 atoms): 140 to 266 s each on 16 vCPUs (AMD EPYC, Intel Xeon).", "a film's r²SCAN+rVV10 relaxation in VASP, with steps from PET-MAD, 2 runs (60 atoms): 1,004 to 1,428 s each on 16 vCPUs (AMD EPYC, Intel Xeon).", "relaxations with the learned potential PET-MAD (60 atoms): 54 s on 8 vCPUs (AMD EPYC).", "a film's single points in VASP, in r²SCAN+rVV10, r²SCAN, PBEsol and the LDA, with Bader's charges by critic2 (60 atoms): 1,037 s on 16 vCPUs (AMD EPYC).", "a film's one-shot HSE06 single point in VASP, after one in r²SCAN+rVV10 (60 atoms): 1,220 s on 16 vCPUs (AMD EPYC).", "a crystal's single points in VASP, in r²SCAN+rVV10, r²SCAN, PBEsol and the LDA, with Bader's charges by critic2 (12 atoms): 330 s on 8 vCPUs (AMD EPYC).", "a crystal's one-shot HSE06 single point in VASP, after one in r²SCAN+rVV10, 2 runs (12 atoms): 135 to 345 s each on 8 vCPUs (AMD EPYC).", "a crystal's single points in VASP, in r²SCAN+rVV10, r²SCAN, PBEsol and the LDA, with Bader's charges by critic2 (12 atoms): 176 s on 16 vCPUs (AMD EPYC)."]}